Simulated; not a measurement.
{"property": "XPS core-level shifts at a defect", "host": "germanium", "formula": "Ge", "space_group": "Fd-3m", "defect": "Sn on a site of Ge next to an interstitial F", "symbol": "Sn_Ge–F_i(+1)", "charge": 1, "series": ["Core-level shifts of Sn in germanium", "Core-level shifts of F in germanium", "Core-level shifts of the host's atoms around a guest on a site of Ge next to an interstitial F in germanium"], "method": "Every value is calculated by DFT, and not measured, in the plane-wave PAW program VASP 6.6.1. The cell has 216 sites, on the measured lattice (at 298 K, doi:10.1107/S0021889875010965), with one mean-value k-point, a cutoff of 410 eV, a finer grid for the density than usual and the PAW files F, Ge_GW and Sn_d. The Ge that gets a hole has Ge_d_GW instead, whose d shell is in the valence, both with the hole and without, but not in the relaxation or the table of atoms. The start is the lowest state of this charge in an earlier search of many sites, shapes and spins, in r²SCAN and HSE06. Its relaxation is in the meta-GGA r²SCAN, as a closed shell. That state's bonds, charges and core levels are used to choose at most three atoms, within 5.5 Å of the defect. On that structure, r²SCAN, the screened hybrid HSE06 and the GGA PBEsol give each one's binding energy as the difference of two total energies (ΔSCF), without and with a whole core hole. Its electron leaves the cell, the valence electrons relax, and the atoms and the other core electrons are held. The hole has no spin, and there is no spin–orbit coupling. Such an energy holds a constant of the PAW file, so only its shift is given, from a reference in the same supercell. Our own code aligns each cell with the perfect one by its far atoms' core levels, and takes out the potential of a charged defect's images, as Kumagai and Oba's point charges (Phys. Rev. B 89, 195205) in the crystal's calculated static permittivity. Bader charges are from critic2, with the smooth valence density summed in the whole density's basins, so they can differ from all-electron ones. The warm-ups start from neutral atoms' density, which in a charged cell draws a harmless warning from VASP's mixer (BRMIX).", "definitions": "A positive shift is to a higher binding energy. It's that between two peaks of one sample, with one Fermi level, in the limit of few defects. A defect that moves the Fermi level also moves all the peaks together, which isn't counted. A charged defect's own potential is counted, with no screening by free carriers or by a nearby defect of the other sign. The initial-state part is from the Kohn–Sham core level in the ground state, and the screening part is the rest, which is negative where the electrons screen the hole better than at the reference. The final state is the one that an SCF with a closed shell reached, and there are no satellites, widths or intensities. Few atoms lie beside a dilute defect, so a shift doesn't show that its peak could be seen. A small v is a vacancy.", "lab_check": "This method missed its lab check, whose mark was a mean miss of 25%. On 36 shifts of a host's atom with one or two known bonds changed, r²SCAN's mean miss was 0.63 eV, or 56% of the measured shifts' mean size (59% in HSE06 and 52% in PBEsol). Of the 34 that were measured at 0.3 eV or more, it gave 33 the right sign and 1 almost no shift, but it gave the smaller shift of Si–H in silicon the wrong sign. All are lines of O, C, Si, Ge or As, so no metal's line was checked, and none was measured at a lone defect in a bulk crystal. They are of the same bond at a surface, at an interface or in a film, where its strain, screening and charge differ. Our shift was too large in 13 of the 14 where our defect was charged (mostly O–H), and too small in 15 of the 22 where it was neutral. On 6 shifts between two forms of a guest, mostly in heavily doped or implanted samples, r²SCAN's mean miss was 2.55 eV (89%), with every sign right. Most of that miss is from two shifts in SiO₂ between forms of opposite charge, which it made about 2.5 times too large.", "known_error": "In our tests in r²SCAN, a cell about twice as large moved 35 shifts at 16 charged defects by a mean 0.02 eV (1.5% of their mean size) and at most 0.08, and 12 shifts at 6 neutral ones by a mean 0.04 eV (6%) and at most 0.15, at a deep defect in silicon. A cutoff of 600 eV with harder PAW files for the light elements moved 20 shifts by a mean 0.01 eV (0.7%). Like atoms' core levels in the perfect cells differ by up to 0.04 eV, and mostly by under 0.01, so a shift of under 0.1 eV means little. Searching 61 defects again, with three times the random moves, found a lower state at 7 of their 183 stable charges (4%).", "notes": ["With one k-point, atoms that should be alike beside a deep defect in silicon can differ in their places and shifts, and the most shifted of them is the one given. This host's narrow gap probably gives it the same error."], "lines": [{"line": "Sn 3d", "atom": "Sn1", "which": "the defect's own Sn", "neighbours_in_r²SCAN": "1 F at 2.08 Å and 3 Ge at 2.55 to 2.57 Å", "Bader_charge_in_r²SCAN_e": 0.67, "against": "the line of Sn_Ge(0) in the same crystal", "shift_eV": {"r²SCAN": 0.81, "HSE06": 0.86, "PBEsol": 0.67}, "agreement_between_methods": "The three methods agree on the sign. They span 0.19 eV, or 24% of their mean size.", "parts_in_r²SCAN_eV": {"initial_state": 0.7, "screening": 0.11}, "alignment_and_images_included_in_r²SCAN_eV": 0.16, "reference_sites_in_r²SCAN": [{"neighbours": "4 Ge at 2.58 Å", "Bader_charge_e": 0.32}]}, {"line": "F 1s", "atom": "F2", "which": "the defect's own F", "neighbours_in_r²SCAN": "1 Ge at 1.88 Å and 1 Sn at 2.08 Å", "Bader_charge_in_r²SCAN_e": -0.78, "against": "the line of F_i(-1) in the same crystal", "shift_eV": {"r²SCAN": 3.63, "HSE06": 3.72, "PBEsol": 3.3}, "agreement_between_methods": "The three methods agree on the sign. They span 0.42 eV, or 12% of their mean size.", "parts_in_r²SCAN_eV": {"initial_state": 3.19, "screening": 0.44}, "alignment_and_images_included_in_r²SCAN_eV": 0.33, "reference_sites_in_r²SCAN": [{"neighbours": "10 Ge at 2.37 to 2.86 Å", "Bader_charge_e": -0.85}]}, {"line": "Ge 2p", "atom": "Ge3", "which": "the Ge whose bonds the defect changes most, or one of several such, which is on or near a site of its own, 1.9 Å from the nearest part of the defect", "neighbours_in_r²SCAN": "1 F at 1.88 Å and 3 Ge at 2.42 to 2.43 Å", "Bader_charge_in_r²SCAN_e": 0.42, "against": "the line of Ge in the perfect crystal", "shift_eV": {"r²SCAN": 0.91, "HSE06": 0.97, "PBEsol": 0.76}, "agreement_between_methods": "The three methods agree on the sign. They span 0.21 eV, or 24% of their mean size.", "parts_in_r²SCAN_eV": {"initial_state": 0.74, "screening": 0.17}, "alignment_and_images_included_in_r²SCAN_eV": 0.19, "reference_sites_in_r²SCAN": [{"neighbours": "4 Ge at 2.45 Å", "Bader_charge_e": 0.0}]}], "structure_in_r²SCAN": {"shape": "One Sn lies 0.71 Å from a 4-fold site of Ge, with 1 F at 2.08 Å and 3 Ge at 2.55 to 2.57 Å. One F lies between the sites, with 1 Ge at 1.88 Å and 1 Sn at 2.08 Å. Those two atoms are 2.08 Å apart.", "largest_force_eV_per_Å": 0.03, "triplet_above_the_closed_shell_at_this_structure_and_k_point_eV": 0.72, "nearest_and_most_shifted_atoms": {"columns": "atom, x, y and z (Å from the defect's middle), Bader charge (e), and initial-state shift (eV; F 1s, Ge 2p and Sn 3d) from its own site in the perfect crystal, or for one of the defect's own atoms from its reference. The initial-state shifts of Ge are rough here, with the d shell frozen, which has moved them by up to 0.6 eV, or more than their size", "rows": ["Sn1 0.799 0.442 0.498 +0.67 +0.70", "F2 -0.799 -0.442 -0.497 -0.78 +3.19", "Ge3 -1.435 -1.744 -1.696 +0.42 +0.76", "Ge4 1.946 -1.524 1.650 -0.12 +0.12", "Ge5 1.964 1.609 -1.457 -0.12 +0.10", "Ge6 -1.099 1.663 1.717 -0.09 +0.05", "Ge7 -2.586 0.022 -2.894 +0.01 +0.16", "Ge8 -2.571 -2.933 0.087 -0.01 +0.16", "Ge9 3.276 0.043 2.990 -0.01 +0.22", "Ge10 0.422 -2.843 -2.792 -0.02 +0.25", "Ge11 3.294 2.951 0.095 -0.01 +0.19", "Ge12 0.402 3.003 3.056 +0.00 +0.11", "Ge13 -3.855 1.426 -1.323 +0.02 +0.27", "Ge14 -2.450 2.884 0.085 +0.02 +0.25", "Ge15 -3.857 -1.372 1.481 +0.02 +0.26", "Ge16 -2.452 0.032 2.939 +0.02 +0.24", "Ge17 0.362 2.897 -2.765 +0.02 +0.25", "Ge18 -1.030 1.436 -4.169 +0.01 +0.25", "Ge19 -1.034 -4.229 1.493 +0.01 +0.25", "Ge20 1.799 -4.225 -1.311 +0.01 +0.25"]}, "references": {"F_i(-1)": "One F lies between the sites, with 10 Ge at 2.37 to 2.86 Å.", "Sn_Ge(0)": "One Sn lies on a 4-fold site of Ge, with 4 Ge at 2.58 Å."}, "primitive_cell_Å": ["0.0000 2.8289 -2.8289", "-2.8285 -2.8288 0.0000", "0.0000 2.8289 2.8289"], "supercell_matrix": [[3, 6, 3], [3, 0, 3], [3, 0, -3]], "nearest_image_Å": 17}, "run_times": ["r²SCAN relaxation in VASP, with core levels and a triplet's single point, 3 runs (216 to 217 atoms): 894 to 3,417 s each on 16 vCPUs (AMD EPYC).", "r²SCAN relaxation of the perfect cell in VASP, with core levels (216 atoms): 403 s on 16 vCPUs (AMD EPYC).", "r²SCAN single point in VASP, and its Bader charges in critic2, 4 runs (216 to 217 atoms): 765 to 1,547 s each on 16 vCPUs (AMD EPYC).", "r²SCAN single points without a core hole and with each, in VASP, from a semilocal warm-up, 5 runs (216 to 217 atoms): 1,013 to 1,897 s each on 16 vCPUs (AMD EPYC).", "HSE06 single point without a core hole, in VASP, from a semilocal warm-up, 6 runs (216 to 217 atoms): 1,335 to 2,269 s each on 16 vCPUs (AMD EPYC, Intel Xeon).", "HSE06 single point with a core hole, in VASP, from a semilocal warm-up, 6 runs (216 to 217 atoms): 1,632 to 2,772 s each on 16 vCPUs (AMD EPYC, Intel Xeon).", "PBEsol single points without a core hole and with each, in VASP, from a semilocal warm-up, 5 runs (216 to 217 atoms): 379 to 703 s each on 16 vCPUs (AMD EPYC).", "PBEsol single point without a core hole, in VASP, from a semilocal warm-up (216 atoms): 180 s on 16 vCPUs (AMD EPYC)."]}